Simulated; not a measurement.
{"formula": "BaRh2Cu3", "space_group": "Cmcm", "property": "plasma frequency and Fermi velocity", "method": {"name": "r²SCAN", "program": "The DFT code and BoltzTraP2 26.3.1", "known_error": "In our tests on 28 metals, its plasma frequencies missed the measured ones by 13% in the median and were mostly too high, most of all in the magnets Fe and FeSn, at 1.7 and 2.6 times the measured."}, "notes": ["BoltzTraP2 interpolated the bands from 392 irreducible k-points. The sums over the Fermi surface are at 300 K, without spin–orbit coupling. The plasma frequency is Drude's, unscreened. All electrons are taken to have one mean free path λ, which isn't calculated. Correlations that make electrons heavier are left out.", "These are the figures of the magnetic order that is given, and can change much with that order."], "caution": "The crystal's structure or ground state is in some doubt; see the notes after the results.", "structure": {"cell": {"a": 10.255, "b": 8.309, "c": 5.143}, "sites": [["Ba", "4c", 0, 0.1793, 0.25], ["Rh", "8e", 0.2937, 0, 0], ["Cu", "4c", 0, 0.5739, 0.25], ["Cu", "8g", 0.2028, 0.7635, 0.25]], "relaxed_in": "r²SCAN", "starting_structure": "a calculated one from the Alexandria database"}, "values": {"plasma_frequency_eV": 2.7, "rms_fermi_velocity_1e5_m_per_s": 3.23, "resistivity_times_mean_free_path_1e-16_ohm_m2": 24.9, "lowest_plasma_frequency_eV": 1.12, "highest_plasma_frequency_eV": 4.1, "resistivity_times_mean_free_path_along_best_axis_1e-16_ohm_m2": 11.9, "resistivity_times_mean_free_path_along_worst_axis_1e-16_ohm_m2": 94.1}, "ground_state": {"method": "r²SCAN", "program": "dft", "energy_above_hull_meV_per_atom": 38, "magnetic_order": "antiferromagnetic"}, "notes_on_the_results": {"notes": ["The plasma frequency is 4.10 eV along c, 1.97 along b and 1.12 along a, with a root mean square of 2.70. On their own k-mesh, these sums have 0.49 states per eV and atom at the Fermi level.", "The resistivity times λ is 11.9 × 10⁻¹⁶ Ω m² along c, 38.6 along b and 94.1 along a, with a harmonic mean of 24.9.", "The remaining notes are on the crystal's structure and ground state.", "DFT often gives a metal weak moments that the real one lacks, so this one's may not be real.", "The ground state leaves out spin–orbit coupling, which is strong on Rh, and can change or remove the moments, and with them the order and any gap."]}, "run_times": {"this_property": ["r²SCAN single point with band energies, 6 runs (12 atoms, 448 k-points, spin-polarised): from 41 s (bands at 64 k-points) to 3.6 min (bands at 320 k-points) on 16 vCPUs, summing to 11 min.", "BoltzTraP2, band interpolation and Boltzmann transport, 3 runs (12 atoms, 18 bands): from 6 s (64 irreducible k-points) to 6 s (392 irreducible k-points) on 4 vCPUs (AMD EPYC), summing to 18 s.", "Together these used 2.8 vCPU-hours."]}}